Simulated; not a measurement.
{"formula": "Rb3Co2F9", "space_group": "C2", "property": "magnetic ordering temperature, exchange couplings and magnons", "method": {"name": "r²SCAN+U (U = 2.3 eV on Co) fit to collinear orders' energies, with a classical Monte Carlo", "program": "The DFT code and UppASD 6.0.2", "known_error": "On oxides and fluorides with a U it was mostly too low, and came within a quarter of the measured ordering temperature for 7 of 9 in our first test but only 1 of 11 in a second, where it gave 0.1 to 2 times the measured one, and it was far too high for a ferromagnetic iodide."}, "notes": ["These values belong to the calculated collinear order, which may well not be the real one, and another order would have others.", "The couplings are from the energies of collinear orders, with the relaxed crystal held. 15 runs were made, in cells of up to 28 atoms. The k-meshes have 24 to 48 points.", "The magnons are from linear spin-wave theory without anisotropy.", "The Curie–Weiss temperature is much rougher than an ordering temperature, and can have the wrong sign where couplings compete.", "A coupling's neighbours are the number of such pairs that an atom of its first site has, on average.", "With the same couplings, quantum spins S would have mean-field and Curie–Weiss temperatures (S + 1)/S times as large as these classical ones.", "With a U the couplings and magnons may still be too strong. Classical spins order too low, which can hide that in the temperature.", "The remaining notes are on the crystal's structure and ground state.", "In our tests on five chlorides and bromides, the gap in r²SCAN with a U was up to 1.5 eV too narrow. We have tested no fluoride, whose gap may be several eV too narrow.", "r²SCAN+U can choose the wrong magnetic order, or give one to a crystal that really has none.", "With a U, an order of the d orbitals can distort a crystal far more than it really does."], "caution": "Some of these results are doubtful; see the notes after them.", "structure": {"cell": {"a": 10.148, "b": 5.84, "c": 7.43, "beta": 90.15}, "sites": [["Rb", "2a", 0, 0, 0], ["Rb", "4c", 0.1663, 0.5111, 0.6377], ["Co", "4c", 0.1668, 0.5047, 0.1556], ["F", "2a", 0, 0.502, 0], ["F", "4c", 0.0884, 0.2797, 0.2881], ["F", "4c", 0.0913, 0.7366, 0.2951], ["F", "4c", 0.18, 0.0131, 0.7104], ["F", "4c", 0.2462, 0.7403, 0.9949]], "relaxed_in": "r²SCAN+U (U = 2.3 eV on Co)", "starting_structure": "a calculated one from the Alexandria database"}, "values": {"neel_temperature_K": 73, "mean_field_temperature_K": 190, "curie_weiss_temperature_K": -202, "model_keeps_the_order": true, "magnon_bandwidth_meV": 24, "fastest_magnon_speed_km_per_s": 8.8, "slowest_magnon_speed_km_per_s": 1.3, "mean_spins_with_what_they_induce_μB": {"Co": 4.0}, "chief_couplings": [{"pair": "Co–Co", "distance_Å": 4.09, "neighbours": 1, "spins": "opposed", "J_meV": -17.1}, {"pair": "Co–Co", "distance_Å": 4.09, "neighbours": 2, "spins": "opposed", "J_meV": -16.7}, {"pair": "Co–Co", "distance_Å": 5.85, "neighbours": 2, "spins": "parallel", "J_meV": -0.29}, {"pair": "Co–Co", "distance_Å": 5.85, "neighbours": 2, "spins": "parallel", "J_meV": -0.25}, {"pair": "Co–Co", "distance_Å": 5.85, "neighbours": 2, "spins": "parallel", "J_meV": -0.23}, {"pair": "Co–Co", "distance_Å": 6.13, "neighbours": 2, "spins": "opposed", "J_meV": -0.03}, {"pair": "Co–Co", "distance_Å": 6.14, "neighbours": 1, "spins": "opposed", "J_meV": -0.04}]}, "ground_state": {"method": "r²SCAN+U", "program": "dft", "energy_above_hull_meV_per_atom": 27, "magnetic_order": "antiferromagnetic"}, "notes_on_the_results": {"notes": ["They are fitted to E = −Σ J e·e over pairs of unit vectors, so a positive J favours parallel spins. There are 7 couplings, out to 6.1 Å, which take in those of longer bonds. The fit misses the energies by 0.01 meV per spin, where those energies span 51 meV per spin.", "All of one atom's couplings add up to: Co +49.1 meV. In such a sum each counts as positive where it favours this order. In the model, parallel spins lie 51 meV per spin above this order, with the structure held.", "In the model this order is stable against every small turn, so no spiral, canting or other order lies lower.", "In one direction its order has next to no stiffness, since its layers or chains are hardly coupled or since couplings cancel, and a lone layer or chain of such spins never quite orders. So the Monte Carlo's figure is only an estimate: the temperature at which the order spreads across the finite sample that was simulated, or across one of its layers. Whether and where the real crystal orders would depend on its anisotropy and on quantum fluctuations, which are left out.", "The remaining notes are on the crystal's structure and ground state.", "The crystal's relaxation began in space group P-3m1 with 14 atoms in the primitive cell, and didn't keep that symmetry."]}, "run_times": {"this_property": ["r²SCAN+U single point, 2 runs (14 atoms, 48 k-points, spin-polarised): 71 to 87 s each on 4 vCPUs (Intel Xeon).", "r²SCAN+U single point, 13 runs (28 atoms, 24 k-points, spin-polarised): 15 s to 1.7 min each on 16 vCPUs (Intel Xeon), summing to 8.4 min.", "UppASD, classical Heisenberg Monte Carlo temperature scan with the model's ground state and spin waves (2 spins and 12 couplings per cell, supercells of some thousands of spins): 31 s on 16 vCPUs (AMD EPYC).", "Together these used 2.6 vCPU-hours."]}}